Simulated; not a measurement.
{"formula": "BiScTe3", "space_group": "R3m", "property": "point defect", "of": {"defect": "interstitial Te"}, "method": {"name": "HSE06 supercell at one k-point, with the atoms held where r²SCAN+rVV10 left them after a search in PBEsol, and corrected for its size", "program": "VASP 6.6.1, with our DFT code for the band gap and the permittivities, and pydefect 0.10.1 for the correction", "known_error": "This sort of defect wasn't checked systematically, but donors' levels deeper than 0.1 eV were 0.3 eV from measured ones on average, and anion vacancies' 0.5 eV."}, "notes": ["Charges from +4 to −2 were calculated, in a supercell of 50 atoms whose images lie 11.2 Å apart. There, at one mean-value k-point, away from Γ, VASP relaxed 25 defect structures with PBEsol, and then, with r²SCAN+rVV10, the best at each charge that the defect held. A relaxation stops, often at its first step in the second functional, once it is predicted to gain under 4 meV more in the first or 8 meV in the second, and that gain is counted. One that runs out of steps may have up to 50 meV left. The size correction (after Kumagai and Oba) uses a static permittivity of 17 to 43 by axis.", "The remaining notes are on the crystal's structure and ground state.", "Without spin–orbit coupling, the gap in r²SCAN+rVV10 of a compound of Pb, Bi or Po can be far wider than the real one, as it is in PbTe and Bi₂Te₃.", "With spin–orbit coupling a gap in r²SCAN+rVV10 is usually too narrow, so it needn't be nearer the real one than the gap without."], "caution": "Some of these results are doubtful; see the notes after them.", "structure": {"cell": {"a": 4.248, "c": 30.965}, "sites": [["Bi", "3a", 0, 0, 0], ["Sc", "3a", 0, 0, 0.2038], ["Te", "3a", 0, 0, 0.3895], ["Te", "3a", 0, 0, 0.5946], ["Te", "3a", 0, 0, 0.8221]], "relaxed_in": "r²SCAN+rVV10", "starting_structure": "a calculated one, made by putting other elements into a structure from the Materials Project or the Crystallography Open Database and relaxing it with the learned potential PET-OMat"}, "values": {"host_band_gap_eV": 1.29}, "ground_state": {"method": "r²SCAN+rVV10", "program": "our DFT code", "energy_above_hull_meV_per_atom": 23, "magnetic_order": "none"}, "notes_on_the_results": {"notes": ["VASP then ran HSE06 on five of the defect's structures and on the perfect cell, with the atoms held. Those are the states that were stable in r²SCAN or might become so, and the hybrid hasn't tested any other charge. The valence-band top is the perfect cell's highest level, moved by r²SCAN's step from its k-point to the true top, and the gap of 1.3 eV is HSE06's by our DFT code. Spin–orbit coupling is left out, and may narrow that gap by up to about 1 eV.", "As the Fermi level rises through the gap, the defect's charge seems to go from +2 to +1, then 0, then −2. (+2/+1) isn't settled, and came out 0.15 eV above the valence-band top and 1.14 eV below the conduction-band bottom. (+1/0) isn't settled, and came out 0.33 eV above the valence-band top and 0.95 eV below the conduction-band bottom. (0/−2) isn't settled: at a charge of −1, the search for a trapped hole found only one that has at most a quarter of its orbital on any one atom, and whose depth this method can't give. Such a carrier can still be a small polaron that one atom shares with its neighbours. By r²SCAN or r²SCAN+rVV10, with the self-interaction taken out, most that we examined had over two thirds of their orbital on seven atoms. Whatever that state's energy, the charges 0 and −2 cross 0.69 eV above the valence-band top and 0.60 eV below the conduction-band bottom. The charge of 0 may not be stable at all, since the state at a charge of −1 may lie lower.", "Counting from the valence-band top, the study from r²SCAN+rVV10's energies, in the same gap, has (+2/+1) at 0.14 eV; (+1/0) at 0.32 eV; (0/−2) unsettled at 0.61 eV.", "At a charge of −2, it has 3 Bi at 2.86 to 3.12 Å and 2 Te at 3.27 to 3.30 Å, and one Bi atom has moved 2.6 Å away from it. At a charge of 0, it has 1 Te at 2.65 Å and 1 Sc at 2.73 Å, and one Te atom has moved 1.1 Å away from it. At a charge of +1, with one unpaired electron and 42% of the atoms' spin on one Te, it has 3 Te at 2.69 to 3.28 Å and 1 Sc at 2.75 Å, and one Te atom has moved 0.9 Å away from it. At a charge of +2, it has 1 Sc at 2.70 Å and 3 Te at 2.86 to 2.99 Å.", "That near the valence-band top, and at so high a charge, (+2/+1) may not lie in the gap at all, given the error of the correction for the cell's size.", "Each charge's spin was chosen at a k-point that splits degenerate levels, and in PBEsol unless another came close there, so a higher one may be the true one. Only its likeliest places were calculated, so a lower one may have been missed. At a charge of −2 it has pushed one Bi so far that it may have taken that atom's site, and left that atom as the interstitial. The two may then cost less apart. Only the nearest neighbours are listed, so longer bonds may be left out."]}, "run_times": {"this_property": ["Our DFT code, r²SCAN single point, 2 runs (5 atoms): 5 s (64 k-points) and 17 s (338 k-points) on 4 vCPUs (Intel Xeon).", "Our DFT code, r²SCAN single point with band energies, 5 runs (5 atoms): from 4 s (121 k-points, bands at 4 k-points) to 8 s (64 k-points, bands at 49 k-points) on 4 vCPUs, summing to 30 s.", "Our DFT code, HSE06 single point with band energies (5 atoms, 100 k-points, bands at 3 k-points): 93 s on 16 vCPUs (AMD EPYC).", "Our DFT code, r²SCAN DFPT Γ-point phonons, permittivity and Born charges with their ground state (5 atoms, 169 k-points, further k-points of its own for the field's response): 38 s on 16 vCPUs (AMD EPYC).", "pydefect, finite-size charge corrections, 37 runs: 2 to 4 s each on 4 vCPUs, summing to 99 s.", "Its runs, timed or not, include those on the perfect crystal, and the semilocal search for the defect's structures."]}}